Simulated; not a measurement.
{"formula": "CsRbMgF4", "space_group": "I4mm", "property": "elastic stiffness", "method": {"name": "r²SCAN, from the stresses under strains of about 1% with the atoms relaxed, at 0 K", "program": "dft", "known_error": "In our tests of r²SCAN on semiconductors and insulators without moments, the bulk modulus was typically 6% from the measured one (167 crystals), and the shear modulus 4%, mostly too high (57)."}, "notes": ["The constants are the independent ones, in Voigt's notation, with x along a and y in the plane of a and b.", "The first three moduli are a polycrystal's, as Hill's means of Reuss's and Voigt's bounds, and they give the sound speeds and the Debye temperature. The hydrostatic bulk modulus is a single crystal's, in the limit of zero pressure. The minimum conductivity is Cahill's estimate of what vibrations alone would carry in the same solid fully disordered, at high temperature, and isn't the crystal's.", "An elastically stable crystal can still have unstable vibrations.", "The remaining notes are on the crystal's structure and ground state.", "The gap of a halide in r²SCAN is typically 25 to 35% too narrow, by our tests."], "values": {"bulk_modulus_GPa": 39.0, "shear_modulus_GPa": 18.2, "young_modulus_GPa": 47.3, "poisson_ratio": 0.3, "elastically_stable": true, "elastic_constants_GPa": {"C11": 79.5, "C12": 32.4, "C13": 21.2, "C33": 52.7, "C44": 9.8, "C66": 38.9}, "density_g_per_cm3": 4.34, "hydrostatic_bulk_modulus_GPa": 37.8, "bulk_modulus_bounds_GPa": [37.8, 40.1], "shear_modulus_bounds_GPa": [15.6, 20.8], "universal_anisotropy_index": 1.7, "bulk_over_shear_modulus": 2.14, "young_moduli_along_x_y_z_GPa": [62.9, 62.9, 44.7], "linear_compressibilities_along_x_y_z_per_TPa": [6.3, 6.3, 13.9], "longitudinal_sound_speed_km_per_s": 3.82, "transverse_sound_speed_km_per_s": 2.05, "mean_sound_speed_km_per_s": 2.29, "debye_temperature_K": 263, "minimum_lattice_thermal_conductivity_W_per_m_K": 0.66}, "structure": {"cell": {"a": 4.117, "c": 14.399}, "sites": [["Cs", "2a", 0, 0, 0], ["Rb", "2a", 0, 0, 0.2964], ["Mg", "2a", 0, 0, 0.656], ["F", "2a", 0, 0, 0.5184], ["F", "2a", 0, 0, 0.7933], ["F", "4b", 0, 0.5, 0.1576]], "relaxed_in": "r²SCAN", "starting_structure": "a calculated one from the Alexandria database"}, "ground_state": {"method": "r²SCAN", "program": "dft", "energy_above_hull_meV_per_atom": 9, "magnetic_order": "none"}, "run_times": {"this_property": ["r²SCAN relaxation in a fixed cell for the elastic constants, 5 runs (7 atoms, 147 k-points): from 4 s (1 step) to 17 s (5 steps) on 4 vCPUs (AMD EPYC), summing to 61 s."]}}